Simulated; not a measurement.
{"formula": "CsCuSe4", "space_group": "P2_12_12_1", "property": "refractive index and optical absorption", "method": {"name": "r²SCAN+rVV10 by independent particles, moved to HSE06's gap, without excitons, local fields, phonons or spin–orbit coupling", "program": "dft", "known_error": "In our tests on 54 crystals with direct gaps over 1.2 eV, it missed the refractive index measured below the gap by 3% on average, while Abbe numbers were about a quarter too high, and absorption near the edge was often only half the measured."}, "notes": ["Local fields, which are strong in a molecule or a molecular ion, would lower the index most along its bonds, and can halve the birefringence.", "The onsets share the error of HSE06's gap. In our tests on 80 compounds of Cu or Ag, HSE06 missed the measured gap by 0.35 eV on average, and was usually too narrow.", "Coordinates of k are in the reciprocal axes of the conventional cell.", "The remaining notes are on the crystal's structure and ground state.", "r²SCAN+rVV10 puts Cu's and Ag's filled d levels too high, so such a compound's gap is typically 0.6 to 1.1 eV too narrow, and can close."], "caution": "Some of these results are doubtful; see the notes after them.", "values": {"refractive_index_at_long_wavelengths": 2.68, "electronic_permittivity": 7.27, "refractive_index_at_589_nm": 3.38, "refractive_index_at_589_nm_by_polarisation": {"along a": 4.26, "along b": 3.29, "along c": 2.6}, "birefringence_at_long_wavelengths": 0.755, "birefringence_at_589_nm": 1.663, "abbe_number": null, "onset_of_direct_absorption_at_1_per_μm_eV": 2.0, "onset_above_band_gap_eV": 0.09, "onset_of_direct_absorption_at_10_per_μm_eV": 2.05, "direct_absorption_at_589_nm_per_μm": 15, "efficiency_of_an_ideal_solar_cell_0.5_μm_thick_by_direct_absorption_percent": 21.5}, "structure": {"cell": {"a": 5.525, "b": 8.957, "c": 13.883}, "sites": [["Cs", "4a", 0.1735, 0.0575, 0.3298], ["Cu", "4a", 0.0332, 0.1366, 0.0614], ["Se", "4a", 0.0856, 0.5853, 0.9338], ["Se", "4a", 0.1387, 0.6984, 0.5946], ["Se", "4a", 0.165, 0.8841, 0.0911], ["Se", "4a", 0.1625, 0.3639, 0.8401]], "relaxed_in": "r²SCAN+rVV10", "starting_structure": "a calculated one from the Materials Project"}, "ground_state": {"method": "r²SCAN+rVV10", "program": "dft", "energy_above_hull_meV_per_atom": 0, "magnetic_order": "none"}, "notes_on_the_results": {"notes": ["Every transition is moved up by 0.67 eV, which makes the least direct gap 2.00 eV, as in HSE06. The band gap in HSE06 is 1.92 eV, and without phonons nothing is absorbed between the two.", "The transition across r²SCAN+rVV10's least direct gap, at the zone-boundary point k = (0.5, 0, 0), is weak: its Kane energy 2|p|²/m is 0.11 eV, as a mean over polarisations (0.13 along a, 0.07 along b and 0.14 along c). Several states lie at each end, and the Kane energy is summed over those at one end. The first transition at that point whose mean Kane energy is 1 eV or more lies 0.95 eV higher. But absorption is strong just above that gap, so the transition across the least direct gap doesn't describe the edge.", "Up to 9 eV, the mean ε₂, smoothed by 0.1 eV, has peaks of 9.5 at 3.0 eV, 5.0 at 5.4 eV, 5.9 at 6.7 eV and 6.7 at 7.3 eV.", "Light of 589 nm lies above the direct gap, so the index there is the real part of a complex one, which we haven't tested and which can change fast with the wavelength. The mean index rises by 0.0166 from 656 to 486 nm, for an Abbe number of 141.9, which doesn't count, since the crystal absorbs at or near those wavelengths.", "The mean indices, the absorption, its onsets and the efficiency are from n and k averaged over the three principal polarisations, whose permittivities are the eigenvalues of the complex tensor. The electronic permittivity is the mean of those eigenvalues in the static limit, and so needn't be the mean index squared. At 589 nm the three polarisations have indices of 2.60, 3.29 and 4.26, and coefficients 4πk/λ of 2.8, 5.0 and 38 per μm. Where the polarisations differ much, a real film or powder can be far from their mean, depending on its grains' size and orientation.", "Sunlight (AM1.5G) offers 16.6 mA/cm² above the band gap of 1.92 eV, of which a film 500 nm thick on a mirror, with no reflection at its front, absorbs 14.5 by direct transitions. With only the radiative loss of a perfect absorber with that gap, a film's efficiency would be 21.5%."]}, "run_times": {"this_property": ["HSE06 single point with band energies (24 atoms, 16 k-points, bands at 5 k-points): 50 s on 32 vCPUs (AMD EPYC).", "r²SCAN+rVV10 single point with independent-particle optics (24 atoms, 30 k-points, 305 bands, k·p interpolation between the k-points): 3.4 min on 4 vCPUs (AMD EPYC).", "r²SCAN+rVV10 single point with independent-particle optics (24 atoms, 30 k-points, 1 k-point for the optics, 38 empty bands): 44 s on 16 vCPUs (AMD EPYC).", "Together these used 52 vCPU-minutes."]}}